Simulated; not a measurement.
{"material": "amorphous SiO₂/largely crystalline HfO₂ with an oxide layer of 75% Gd and 25% Th", "family": "dipole layers between amorphous silica and largely crystalline hafnia", "design": {"dopant": "Gd", "codopant": "Th", "share": 25}, "added_cations_1e14_per_cm2": {"Gd": 5.44, "Th": 1.81}, "method": "Learned potentials made this structure. NEP89 quenched the two films, and PET-MAD relaxed them, and then, with every mass set to 25 u, melted the middle of the stack at 5000 K, held it at 3200 K for 4.5 ps, cooled it to 1400 K in 9 ps and then to 100 K, and relaxed it. r²SCAN in VASP at 420 eV (PAW, Γ point, dipole correction) then relaxed it for up to 12 steps, towards 0.12 eV/Å. Atoms tagged 0 stayed where the potentials put them, and those tagged 2 moved as one body. A threshold shift is the vacuum step of a blank, which is the same stack with a layer of HfO₂, less this stack's. The learned potential is poor for open 4f shells, so it melted Y in place of Gd, and only the DFT relaxation tells the two apart. There Gd is trivalent, with its 4f electrons held in the core, so their levels are left out of the gap. Our DFT code has no PAW file of Eu, Gd or Yb with 4f in the core, so VASP calculated these cells. The undoped ones are our DFT code's.", "check_against_measurements": "This method missed its check: for six elements, differences between mean shifts were 0.32 V off, where 0.25 was allowed and predicting no change gives 0.44. That supports a large change's direction, and not its size. The other quantities are unchecked. Measured with Gd alone, in other stacks: about −0.35 V from a cap of unknown dose, though +0.11 V without the gate's silicon overlayer (Caraveo-Frescas et al., Applied Physics Letters, 2012). No measured shift was compared for Th.", "limits": "There is no silicon channel, gate metal or fixed charge, and the layer was put at the interface by hand. The potentials have no explicit long-range electrostatics. PET-MAD's energies favour large dipoles more than r²SCAN's do, so it probably exaggerates differences between layers. The slab's free faces can set its gap. The melt's height is fixed by an assumed volume for each oxide, which the added thickness mostly repeats.", "note": "This is one small glass. Its step scatters from glass to glass by 0.6 to 1.2 V, depending on the layer, so only the mean of many is a prediction. A state's shares are of its weight inside VASP's PAW spheres, and another division would give other shares.", "zero_of_the_shifts": "The blank only adds HfO₂ to HfO₂, which should shift nothing, yet its vacuum step lies 0.26 ± 0.05 V from that of the stack with no layer, for an unknown cause. So the zero of these shifts is unsure by about that much, and those from the blank were mostly more negative than the measured ones.", "threshold_shift_of_all_cells_V": {"mean": -0.355, "standard_error": 0.073, "cells": 128, "mean_from_the_stack_with_no_layer": -0.09}, "r2SCAN": {"vacuum_step_hafnia_less_silica_eV": -1.366, "slab_gap_eV": 4.27, "highest_filled_state_shares": {"O": 0.91, "Si": 0.0, "Hf": 0.07, "Th": 0.01, "Gd": 0.01}, "lowest_empty_state_shares": {"O": 0.12, "Si": 0.0, "Hf": 0.24, "Th": 0.55, "Gd": 0.09}, "threshold_shift_V": -0.278, "largest_force_left_eV_per_angstrom": 0.094, "dopants": {"Gd": {"effective_coordination_number": 4.62, "oxygen_bond_angstrom": 2.246, "share_of_its_oxygens_on_Si": 0.46, "share_of_its_oxygens_on_Hf": 0.64}, "Th": {"effective_coordination_number": 5.3, "oxygen_bond_angstrom": 2.333, "share_of_its_oxygens_on_Si": 0.6, "share_of_its_oxygens_on_Hf": 0.4}}, "Si_O_Si_bridges": 40, "oxygens_on_one_Si": 16, "O_O_bonds": 0}, "structure_from_the_learned_potentials": {"cell_angstrom": [10.5, 10.5, 29.0], "elements": "O O O O O O Si Si Si O O O Si O Si Si Si Si O O O O O Si O O O Si O O Si O O O Si O O O Si O O Si O O O O O Si Si O Si O O O O O Si O O Si O Si O Si Si Si O O Si O O O O Hf Hf O Hf Hf O O Hf O O O Hf O O O O O O O Hf O Hf O O O O O Hf Hf O O O Hf Hf Hf O Hf O Hf O O O Hf O Hf O O O O O Hf O O O O O Hf O O Hf O Hf O O O Hf O O Hf Hf O O O O O O Th O O O Gd O Gd O O Th O Gd Gd Gd O Gd", "tags": "110011000000110100011000011101011011011011000001000010111000010101010111122221121222212121222121212221222112111121121212212111122212111111112212111111111111111111111", "positions_angstrom": [[8.748, 8.282, 11.044], [3.779, 5.425, 10.652], [2.245, 6.961, 5.861], [9.739, 0.756, 5.074], [9.302, 0.316, 11.448], [7.815, 10.118, 9.328], [4.377, 3.445, 6.642], [8.325, 4.834, 6.423], [2.793, 5.748, 6.789], [3.972, 4.904, 6.01], [1.731, 2.239, 8.713], [9.006, 8.667, 5.402], [4.974, 8.942, 11.398], [3.889, 9.479, 12.556], [6.05, 4.673, 8.651], [9.063, 9.65, 10.316], [5.438, 9.182, 6.479], [8.047, 7.608, 6.199], [8.058, 1.578, 6.845], [3.083, 2.958, 10.809], [3.971, 7.961, 10.445], [2.16, 9.079, 7.612], [0.265, 2.458, 6.651], [9.608, 6.411, 8.434], [4.755, 3.789, 8.203], [6.793, 3.825, 9.823], [5.024, 3.815, 14.952], [4.212, 10.241, 14.069], [3.973, 8.956, 5.803], [7.535, 2.655, 12.313], [6.451, 1.424, 6.723], [5.257, 3.698, 12.007], [9.761, 6.198, 16.005], [10.213, 9.863, 7.282], [0.259, 5.546, 10.951], [0.585, 3.884, 10.766], [1.187, 9.284, 5.204], [5.664, 6.173, 9.159], [8.186, 5.826, 15.625], [9.506, 5.06, 7.535], [9.532, 5.858, 9.932], [3.742, 4.157, 11.649], [5.422, 9.258, 8.122], [1.712, 4.614, 7.261], [3.032, 2.526, 6.529], [6.487, 8.022, 6.072], [5.645, 2.652, 6.011], [4.121, 6.553, 9.549], [9.346, 2.083, 5.985], [3.34, 6.514, 8.102], [2.411, 8.58, 6.076], [6.914, 4.845, 7.27], [0.083, 1.374, 13.496], [8.411, 7.38, 7.808], [0.095, 9.503, 9.648], [1.134, 1.325, 11.121], [1.604, 2.613, 10.304], [0.404, 7.352, 8.205], [8.251, 6.157, 5.486], [1.647, 2.975, 7.283], [6.047, 0.08, 5.919], [0.27, 0.412, 12.157], [5.942, 1.275, 8.256], [6.772, 3.832, 11.449], [10.173, 9.781, 5.661], [6.214, 10.353, 9.072], [8.738, 3.546, 5.501], [5.462, 10.207, 10.508], [0.667, 8.96, 8.225], [7.56, 5.124, 11.953], [4.404, 8.991, 15.136], [10.21, 0.327, 17.356], [8.325, 7.052, 19.559], [2.06, 4.468, 22.393], [9.057, 4.462, 22.399], [0.308, 0.326, 22.102], [0.313, 7.051, 23.495], [6.846, 2.266, 19.985], [5.561, 9.298, 20.186], [7.311, 5.577, 22.114], [8.625, 1.745, 17.558], [7.311, 0.328, 22.108], [5.562, 5.908, 23.926], [0.292, 3.048, 21.91], [3.809, 1.798, 23.494], [1.193, 9.158, 15.733], [2.058, 0.658, 23.911], [4.428, 6.26, 16.189], [5.556, 3.096, 23.879], [2.104, 9.732, 20.228], [2.068, 8.351, 23.858], [3.827, 8.3, 21.906], [0.304, 1.8, 23.493], [8.063, 4.558, 14.637], [3.818, 7.054, 23.494], [3.769, 4.013, 18.335], [9.063, 8.349, 23.871], [5.587, 6.622, 18.731], [2.064, 5.912, 23.917], [2.051, 3.098, 23.86], [5.563, 9.713, 22.39], [2.749, 7.971, 15.884], [9.059, 0.653, 23.919], [3.812, 0.328, 22.1], [5.568, 8.35, 23.869], [3.724, 5.942, 18.178], [7.465, 8.998, 19.492], [5.562, 4.462, 22.402], [1.714, 1.741, 19.286], [3.398, 2.759, 19.782], [1.977, 4.155, 20.374], [0.598, 4.74, 16.64], [5.554, 0.653, 23.917], [9.031, 4.498, 20.308], [10.386, 2.982, 17.492], [7.307, 1.8, 23.501], [0.326, 5.209, 18.575], [9.058, 9.712, 22.392], [8.089, 1.756, 15.701], [9.066, 5.906, 23.923], [3.817, 3.049, 21.913], [9.576, 1.697, 19.663], [3.815, 5.575, 22.109], [0.326, 0.054, 19.367], [0.055, 3.543, 14.959], [5.929, 4.255, 20.246], [10.156, 5.671, 12.47], [9.05, 3.096, 23.877], [7.305, 3.046, 21.916], [2.061, 9.717, 22.386], [7.394, 0.623, 18.808], [0.309, 5.574, 22.108], [3.67, 8.606, 19.731], [9.173, 9.667, 20.31], [0.183, 3.4, 19.637], [0.279, 8.559, 18.563], [2.917, 0.636, 14.548], [2.693, 6.869, 19.673], [7.26, 5.36, 19.1], [2.048, 6.208, 16.806], [0.307, 8.299, 21.909], [7.315, 7.053, 23.501], [3.46, 4.863, 14.93], [7.317, 8.298, 21.911], [5.531, 0.593, 13.95], [0.895, 9.508, 12.558], [7.368, 5.75, 17.028], [7.532, 3.309, 18.396], [5.035, 1.646, 19.844], [1.15, 1.502, 15.512], [6.055, 8.053, 12.116], [7.668, 8.777, 17.509], [2.648, 6.89, 14.197], [6.468, 2.428, 14.376], [2.955, 4.47, 13.003], [6.008, 7.721, 16.529], [3.797, 8.381, 17.722], [2.261, 3.59, 15.944], [9.501, 3.598, 13.114], [7.624, 7.2, 14.895], [7.904, 7.119, 12.536], [9.819, 8.587, 16.701], [0.108, 6.901, 19.939], [1.451, 6.553, 10.772], [2.157, 7.847, 12.296]]}, "structure_after_r2SCAN": {"cell_angstrom": [10.5, 10.5, 29.0], "elements": "O O O O O O Si Si Si O O O Si O Si Si Si Si O O O O O Si O O O Si O O Si O O O Si O O O Si O O Si O O O O O Si Si O Si O O O O O Si O O Si O Si O Si Si Si O O Si O O O O Hf Hf O Hf Hf O O Hf O O O Hf O O O O O O O Hf O Hf O O O O O Hf Hf O O O Hf Hf Hf O Hf O Hf O O O Hf O Hf O O O O O Hf O O O O O Hf O O Hf O Hf O O O Hf O O Hf Hf O O O O O O Th O O O Gd O Gd O O Th O Gd Gd Gd O Gd", "tags": "110011000000110100011000011101011011011011000001000010111000010101010111122221121222212121222121212221222112111121121212212111122212111111112212111111111111111111111", "positions_angstrom": [[8.726, 8.288, 10.956], [3.809, 5.404, 10.649], [2.245, 6.961, 5.861], [9.739, 0.756, 5.074], [9.288, 0.336, 11.394], [7.825, 10.138, 9.27], [4.377, 3.445, 6.642], [8.325, 4.834, 6.423], [2.793, 5.748, 6.789], [3.972, 4.904, 6.01], [1.731, 2.239, 8.713], [9.006, 8.667, 5.402], [4.957, 8.927, 11.369], [3.857, 9.482, 12.497], [6.05, 4.673, 8.651], [9.059, 9.672, 10.266], [5.438, 9.182, 6.479], [8.047, 7.608, 6.199], [8.058, 1.578, 6.845], [3.138, 2.918, 10.792], [3.968, 7.959, 10.405], [2.16, 9.079, 7.612], [0.265, 2.458, 6.651], [9.608, 6.411, 8.434], [4.755, 3.789, 8.203], [6.807, 3.783, 9.773], [5.016, 3.807, 14.921], [4.194, 10.242, 13.996], [3.973, 8.956, 5.803], [7.587, 2.611, 12.224], [6.451, 1.424, 6.723], [5.313, 3.706, 11.994], [9.791, 6.194, 15.922], [10.213, 9.863, 7.282], [0.326, 5.544, 10.894], [0.646, 3.881, 10.739], [1.187, 9.284, 5.204], [5.67, 6.168, 9.166], [8.215, 5.855, 15.542], [9.506, 5.06, 7.535], [9.556, 5.84, 9.925], [3.783, 4.128, 11.633], [5.422, 9.258, 8.122], [1.712, 4.614, 7.261], [3.032, 2.526, 6.529], [6.487, 8.022, 6.072], [5.645, 2.652, 6.011], [4.118, 6.542, 9.545], [9.346, 2.083, 5.985], [3.34, 6.514, 8.102], [2.411, 8.58, 6.076], [6.914, 4.845, 7.27], [0.048, 1.379, 13.459], [8.411, 7.38, 7.808], [0.107, 9.519, 9.64], [1.15, 1.322, 11.122], [1.648, 2.595, 10.301], [0.404, 7.352, 8.205], [8.251, 6.157, 5.486], [1.647, 2.975, 7.283], [6.047, 0.08, 5.919], [0.244, 0.419, 12.132], [5.942, 1.275, 8.256], [6.817, 3.792, 11.391], [10.173, 9.781, 5.661], [6.217, 10.354, 9.064], [8.738, 3.546, 5.501], [5.491, 10.194, 10.508], [0.667, 8.96, 8.225], [7.643, 5.076, 11.856], [4.368, 8.988, 15.057], [10.206, 0.343, 17.224], [8.298, 7.048, 19.409], [2.051, 4.452, 22.24], [9.048, 4.445, 22.246], [0.299, 0.31, 21.949], [0.304, 7.035, 23.342], [6.81, 2.272, 19.853], [5.551, 9.293, 20.056], [7.302, 5.561, 21.962], [8.623, 1.752, 17.466], [7.302, 0.312, 21.956], [5.554, 5.891, 23.773], [0.284, 3.032, 21.758], [3.8, 1.782, 23.341], [1.22, 9.146, 15.6], [2.049, 0.642, 23.759], [4.432, 6.244, 16.104], [5.548, 3.08, 23.726], [2.089, 9.715, 20.091], [2.059, 8.335, 23.705], [3.818, 8.284, 21.753], [0.295, 1.783, 23.341], [8.075, 4.614, 14.528], [3.809, 7.037, 23.341], [3.802, 4.01, 18.225], [9.055, 8.332, 23.719], [5.583, 6.61, 18.614], [2.055, 5.895, 23.765], [2.043, 3.082, 23.708], [5.554, 9.697, 22.237], [2.739, 7.951, 15.806], [9.051, 0.637, 23.766], [3.804, 0.312, 21.947], [5.559, 8.333, 23.716], [3.731, 5.932, 18.078], [7.457, 9.004, 19.386], [5.554, 4.446, 22.249], [1.724, 1.725, 19.086], [3.382, 2.744, 19.633], [1.977, 4.117, 20.235], [0.609, 4.741, 16.544], [5.546, 0.637, 23.764], [9.022, 4.48, 20.164], [10.342, 3.001, 17.376], [7.298, 1.783, 23.348], [0.358, 5.181, 18.47], [9.05, 9.696, 22.239], [8.096, 1.743, 15.616], [9.057, 5.89, 23.77], [3.808, 3.033, 21.76], [9.605, 1.675, 19.519], [3.806, 5.559, 21.956], [0.331, 0.044, 19.219], [0.092, 3.575, 14.866], [5.922, 4.254, 20.121], [10.259, 5.71, 12.42], [9.042, 3.08, 23.724], [7.296, 3.03, 21.763], [2.052, 9.701, 22.233], [7.395, 0.644, 18.722], [0.301, 5.558, 21.956], [3.663, 8.6, 19.609], [9.187, 9.635, 20.161], [0.18, 3.392, 19.508], [0.294, 8.581, 18.384], [2.932, 0.671, 14.464], [2.703, 6.868, 19.549], [7.243, 5.359, 18.972], [2.065, 6.185, 16.713], [0.298, 8.282, 21.756], [7.307, 7.037, 23.348], [3.462, 4.85, 14.886], [7.308, 8.281, 21.758], [5.549, 0.542, 13.87], [0.824, 9.495, 12.526], [7.386, 5.756, 16.929], [7.52, 3.306, 18.278], [5.012, 1.641, 19.706], [1.162, 1.528, 15.467], [6.007, 8.004, 12.098], [7.655, 8.818, 17.425], [2.663, 6.856, 14.134], [6.466, 2.416, 14.286], [2.973, 4.417, 12.976], [5.987, 7.766, 16.417], [3.781, 8.362, 17.615], [2.267, 3.577, 15.914], [9.53, 3.618, 13.028], [7.702, 7.268, 14.843], [7.909, 7.104, 12.472], [9.775, 8.61, 16.521], [0.087, 6.925, 19.789], [1.514, 6.538, 10.636], [2.118, 7.831, 12.249]]}, "run_times": ["melt and quench of 2 cells with the learned potential PET-MAD, 64 runs (165 atoms): 2,091 to 6,829 s each on 4 vCPUs (AMD EPYC, Intel Xeon).", "r²SCAN relaxation in VASP, 128 runs (165 atoms): 1,042 to 4,880 s each on 16 vCPUs (AMD EPYC, Intel Xeon).", "HSE06 single point in VASP, 4 runs (165 atoms): 1,781 to 2,546 s each on 16 vCPUs (AMD EPYC)."]}